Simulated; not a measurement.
{"formula": "Ge8Te7Se", "space_group": "R3m", "property": "point defect", "of": {"defect": "Se on Te's site", "site": ["Te", "3a", 0, 0, 0.2663]}, "method": {"name": "r²SCAN+rVV10 supercell at one k-point, searched from several starting structures in PBEsol, corrected for its size, and set against HSE06's band edges, with the energies from a larger supercell of 128 atoms at four k-points", "program": "VASP 6.6.1, with our DFT code for the band edges and the permittivity, and pydefect 0.10.1 for the correction", "known_error": "This sort of defect wasn't checked systematically, but donors' levels deeper than 0.1 eV were 0.4 eV from measured ones on average, and anion vacancies' 0.6 eV; formation energies were 0.5 eV off for Schottky and Frenkel pairs, nearly all in halides, and a like calculation of neutral oxygen vacancies was 0.8 eV off; those tests had no larger supercell."}, "notes": ["An electron that might trap itself beside it wasn't sought. Only the nearest neighbours are listed, so longer bonds may be left out."], "caution": "Some of these results are doubtful; see the notes after them.", "structure": {"cell": {"a": 8.284, "c": 21.624}, "sites": [["Ge", "3a", 0, 0, 0], ["Ge", "3a", 0, 0, 0.4993], ["Ge", "9b", 0.1585, 0.8415, 0.8318], ["Ge", "9b", 0.1654, 0.8346, 0.334], ["Te", "3a", 0, 0, 0.2663], ["Te", "9b", 0.1665, 0.8335, 0.0991], ["Te", "9b", 0.1666, 0.8334, 0.5991], ["Se", "3a", 0, 0, 0.7716]], "relaxed_in": "r²SCAN+rVV10", "starting_structure": "an ordered model of a disordered alloy, made by putting other elements into a structure from the Materials Project or the Crystallography Open Database and relaxing it with the learned potential PET-OMat"}, "values": {"host_band_gap_eV": 0.62, "stable_charges": [0], "transition_levels": [], "formation_energy_with_fermi_level_at_valence_band_top_eV": {"0": 0.14}, "formation_energy_with_fermi_level_in_mid_gap_eV": 0.14, "growth_for_these_energies": {"favours_the_defect": "most", "chemical_potentials_from_elements_at_0_K_eV": {"Se": -0.42, "Te": -0.07}, "in_equilibrium_with": ["the phases into which the crystal would decompose, in its place", "solid GeSe from Alexandria"]}}, "ground_state": {"method": "r²SCAN+rVV10", "program": "our DFT code", "energy_above_hull_meV_per_atom": 37, "magnetic_order": "none"}, "notes_on_the_results": {"notes": ["Charges from +2 to −2 were calculated, in a supercell of 64 atoms whose images lie 12.0 Å apart. There, at one mean-value k-point, away from Γ, VASP relaxed 14 defect structures with PBEsol, and then, with r²SCAN+rVV10, the best at each charge that the defect held. A relaxation stops, often at its first step in the second functional, once it is predicted to gain under 4 meV more in the first or 8 meV in the second, and that gain is counted. One that runs out of steps may have up to 50 meV left. The size correction (after Kumagai and Oba) uses a static permittivity of 32 to 88 by axis, from our DFT code's perturbation theory with r²SCAN. That functional gives this crystal a direct gap of only 0.50 eV, so the permittivity is a rough one, from a coarse k-mesh that avoids the points of high symmetry. Of three sites it is on the one that is lowest at a charge of 0, by 0.00 and 0.02 eV in PBEsol. Its other charges were started only there, and on another site its levels may differ.", "Aligned by the mean electrostatic potential, HSE06's valence-band top lies 0.08 eV below r²SCAN+rVV10's, and its conduction-band bottom 0.11 eV above r²SCAN+rVV10's, whose gap is 0.43 eV with the supercell's settings. These values leave out spin–orbit coupling, which narrows the ground state's gap by 0.08 eV. Unless it is said below, a deep level stays put while those edges move, so its depth changes by that edge's shift.", "With r²SCAN+rVV10, VASP also relaxed the states that the first supercell counted, and that come within 1 eV of being stable, in a larger supercell, of 128 atoms whose images lie 16.6 Å apart, and corrected them likewise. That changed their energies by −0.02 eV at 0. Those relaxations had one k-point, and the energies are from a last single point on a shifted 2×2×2 mesh, which is four k-points. In the first supercell the perfect crystal's atoms relaxed by 0.11 Å (root mean square) from the structure that gives its band edges, and in the larger by only 0.01 Å. So the first move is taken to be an artefact of that cell's one k-point, and those changes include undoing it. The search for the defect's site and structures, and for the charges that it holds, was made in the first cell, so a lower site or state may have been missed, and the bond lengths that are given here are rough. The results include those changes, while the structures and the energy of any state that wasn't run there are the first cell's. Counting from the valence-band top, the first cell alone gave no level in the gap.", "The structure changes from the first supercell to the larger, by about 0.3 Å at a charge of 0. That is partly because the crystal's own move is undone. The energy at such a charge is the larger cell's, while any structure that is described for it is the first cell's, which a larger crystal may not have.", "The defect is neutral at every Fermi level, with no level in the gap.", "At a charge of 0, it has 6 Ge at 2.56 to 3.42 Å, where Te had 6 Ge at 2.79 to 3.33 Å.", "These energies put the crystal 37 meV per atom above its competing phases of other formulas, so it is taken as level with them, which narrows the chemical potentials' range or fixes them.", "The remaining notes are on the crystal's structure and ground state.", "In r²SCAN+rVV10, a gap as narrow as this crystal's is often half the real one, or less."]}, "run_times": {"this_property": ["Our DFT code, r²SCAN single point (16 atoms, 3×3×3 k-mesh): 13 s on 4 vCPUs (Intel Xeon 6975P-C).", "Our DFT code, r²SCAN single point (16 atoms, 98 k-points): 8 s on 16 vCPUs (AMD EPYC).", "Our DFT code, r²SCAN single point with band energies (16 atoms, 4×4×4 k-mesh, bands at 51 k-points): 17 s on 16 vCPUs (AMD EPYC).", "Our DFT code, r²SCAN single point with band energies, 4 runs (16 atoms, 4×4×4 k-mesh): from 19 s (bands at 4 k-points) to 55 s (bands at 25 k-points) on 4 vCPUs (Intel Xeon), summing to 2.6 min.", "Our DFT code, HSE06 single point with band energies (16 atoms, 50 k-points, bands at 3 k-points): 10 min on 16 vCPUs (Intel Xeon).", "Our DFT code, r²SCAN DFPT permittivity and Born charges with their ground state (16 atoms, 25 k-points): 45 min on 4 vCPUs (Intel Xeon Platinum 8488C).", "Our DFT code, r²SCAN DFPT Γ-point phonons with their ground state (16 atoms, 25 k-points): 39 min on 16 vCPUs (Intel Xeon).", "pydefect, finite-size charge corrections, 11 runs: 2 to 4 s each on 4 vCPUs, summing to 32 s.", "Its runs, timed or not, include those on the perfect crystal, and any on an element, but not those behind its hull of competing phases."]}}